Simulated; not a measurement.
{"formula": "Ba3Cr2O8", "space_group": "C2", "property": "the electronic permittivity and Born charges in a chosen functional, on the same structure", "method": {"name": "the electrons' response, starting from the crystal as relaxed in r²SCAN+U (U = 1 eV on Cr)", "program": "our DFT code", "settings": {"functional": "pbesol"}, "in_general": "Perturbation theory in the chosen functional, with no U, gives the electrons' response to a uniform field, with local fields and exchange and correlation. The structure and magnetic order stay the ground state's, so a difference between functionals is the electrons' alone. Against about 20 crystals' measurements, the mean permittivity in PBEsol was typically 10% high, in r²SCAN 4% high and in HSE06 2% off, more at narrow gaps. Our DFT code, or in a repeat VASP, gives the permittivity and the Born charges, and our own scripts impose the crystal's symmetry and the charges' sum rule, and take square roots for the indices."}, "structure": {"cell": {"a": 9.949, "b": 5.754, "c": 7.851, "beta": 114.82}, "sites": [["Ba", "2a", 0, 0, 0], ["Ba", "4c", 0.2057, 0.9772, 0.6178], ["Cr", "4c", 0.0931, 0.4771, 0.7795], ["O", "4c", 0.0116, 0.721, 0.2986], ["O", "4c", 0.017, 0.239, 0.3077], ["O", "4c", 0.1705, 0.4456, 0.0142], ["O", "4c", 0.2262, 0.4837, 0.6964]], "relaxed_in": "r²SCAN+U (U = 1 eV on Cr)", "starting_structure": "a measured one from the Crystallography Open Database"}, "values": {"electronic_permittivity_in_PBEsol": null, "refractive_index_in_PBEsol": null, "birefringence_in_PBEsol": null}, "notes_on_the_results": {"notes": ["Electronic permittivity: no result. In PBEsol this magnet came out with no gap, or almost none. Its states weren't searched in that functional, so that needn't be the lowest."]}, "run_times": {"this_calculation": ["Our DFT code, PBEsol single point (13 atoms, 192 k-points, spin-polarised): 17 s on 16 vCPUs (AMD EPYC)."]}}